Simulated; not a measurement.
{"material": "Fm-3m Co₂MnSi(110) on I4/mmm Pt₂Si(112)", "family": "joints between two conductors", "design": {"substrate": "Pt2Si", "film": "Co2MnSi", "fit": 1}, "method": "One abrupt interface between two stoichiometric slabs in vacuum, at 0 K, with the film strained to the substrate. Indices are on the axes of each space group's standard setting. Each crystal was relaxed beforehand in r²SCAN+rVV10 in VASP. The learned potential PET-MAD ranked its faces and endings, and with D3 chose the arrangement, and but for magnetic metals and some other magnets set the film's thinning and inner displacements and each slab's far face, which DFT holds as they are. r²SCAN+rVV10 in our DFT code (PAW, 480 eV, dipole correction) relaxed up to 6 Å on each side of the interface, and the same atoms of each slab alone, for up to three pairs of endings. The values are those of the pair with the highest work of separation less the cost of its two cuts, which is the potential's less what the bare slabs gain in DFT.", "check_against_measurements": {"summary": "The works were compared with published values for 30 pairs. The 6 pairs of solid elements, whose values rest on estimated surface energies, were 0.27 J/m² off (root mean square), but the 24 of a metal on a carbide, nitride or boride, mostly measured as liquid drops and then raised by 28% (the median by which the solid metals' calculated surface energies exceed their liquids' measured surface tensions), were 1.3 J/m² too high on average, and their differences hardly beat predicting none (1.15 against 1.26 J/m²). The work functions of 41 faces, nearly all of elements, were 0.31 eV off, and 0.11 eV too low on average. Works between other compounds, and the distance, are unchecked. About a fifth of the library was added after this comparison: most of its magnets, ordered alloys and semimetals, every crystal of over 24 atoms, and those with Pr, Nd or a noble gas.", "properties": {"work of separation": {"bar": "missed, with an error in a change of 1.18 J/m², against a bar of 0.45 and 1.44 for predicting no change", "least_change_taken_as_resolved": "1.45 J/m²"}, "contact potential": {"bar": "missed, with an error in a change of 0.41 eV, against a bar of 0.30 and 0.82 for predicting no change", "least_change_taken_as_resolved": "0.45 eV"}}}, "warnings": ["Nothing tests how far the two crystals would react in time, or whether this interface could be grown. Other faces, endings or oxygen contents can give very different values."], "substrate": {"formula": "Pt2Si", "space_group": "I4/mmm", "lattice_lengths_A": [3.938, 3.938, 5.954], "face": "(112)", "cells_in_the_ending": 1, "outer_planes_before_relaxing": "Pt₂Si, Pt₂Si at 2.0 Å", "on_the_relaxed_bare_face": "each element's outermost atom lies at a depth of 0.0 Å for Si and 0.1 Å for Pt", "bare_work_function_eV": 5.3}, "film": {"formula": "Co2MnSi", "space_group": "Fm-3m", "lattice_lengths_A": [5.573, 5.573, 5.573], "face": "(110)", "cells_in_the_ending": 1, "outer_planes_before_relaxing": "Co₂MnSi, Co₂MnSi at 2.0 Å", "on_the_relaxed_bare_face": "each element's outermost atom lies at a depth of 0.0 Å for Mn, 0.1 Å for Co and 0.1 Å for Si", "note": "The lattice lengths are the unstrained crystal's, and the bare levels the strained film's.", "bare_work_function_eV": 4.74}, "fit": "1 cell of Co₂MnSi(110) on 1 of Pt₂Si(112), with [1-10] along [11-1], in 22.7 Å² and 42 atoms; the film is strained by +3.4% and −0.1% in the plane and −1.8% along its normal", "values": {"work_of_separation_J_per_m2": 4.2, "shortest_distance_across_A": 2.35, "contact_potential_eV": -0.56}, "standard_errors": {}, "definitions": {"work_of_separation_J_per_m2": "The energy to part the interface into two relaxed slabs, with the film still strained.", "shortest_distance_across_A": "The shortest distance between an atom of the substrate and one of the film.", "contact_potential_eV": "The film's work function less the substrate's, on the bare faces that join."}, "search": ["the learned potential PET-MAD, with D3's dispersion, relaxed 32 placings, and has a work of separation of 4.00 J/m² for this one", "Pt₂Si ends, before relaxing and in one cell of its face, in Pt₂Si, Pt₂Si at 2.0 Å", "Co₂MnSi ends, before relaxing and in one cell of its face, in Co₂MnSi, Co₂MnSi at 2.0 Å", "the potential has no spin, and was given Ni in place of Co", "in the search, ferromagnetic Co₂MnSi kept its bulk's structure throughout"], "other_endings": [], "bonding": "shortest distance across 2.35 Å (Co–Si, the film's atom first); contacts within 1.17 times their covalent radii and 0.7 Å of both atoms' shortest: Co–Si 8.8 per nm² at 2.35 Å, Si–Pt 8.8 per nm² at 2.53 Å, Mn–Pt 8.8 per nm² at 2.58 Å, Co–Pt 17.6 per nm² at 2.84 Å, Mn–Si 8.8 per nm² at 2.88–2.90 Å", "structure": {"cell_A": [[4.076, 0.0, 0.0], [0.0, 5.569, 0.0], [0.0, 0.0, 35.84]], "symbols": "Pt Pt Si Pt Pt Si Pt Pt Si Pt Pt Si Pt Pt Si Pt Pt Si Co Co Mn Si Co Co Mn Si Co Co Mn Si Co Co Mn Si Co Co Mn Si Co Co Mn Si", "substrate_atoms": 18, "positions_from_the_learned_potential_A": [[0.38, 1.43, 7.11], [0.38, 4.14, 7.12], [2.41, 2.79, 7.0], [2.4, 4.19, 9.08], [2.4, 1.39, 9.07], [0.36, 0.0, 9.01], [0.33, 1.39, 11.07], [0.33, 4.18, 11.07], [2.37, 2.79, 11.06], [2.36, 4.18, 13.07], [2.36, 1.39, 13.07], [0.33, 0.0, 13.09], [0.33, 1.39, 15.08], [0.33, 4.18, 15.08], [2.37, 2.79, 15.06], [2.37, 4.18, 17.04], [2.37, 1.4, 17.04], [0.34, 0.01, 17.26], [2.96, 1.4, 28.84], [2.96, 4.18, 28.84], [0.93, 2.79, 28.84], [0.93, 0.0, 28.84], [0.93, 4.18, 26.91], [0.93, 1.4, 26.91], [2.96, 0.0, 26.91], [2.96, 2.79, 26.91], [2.96, 1.4, 24.97], [2.96, 4.18, 24.97], [0.93, 2.79, 24.97], [0.93, 0.0, 24.97], [0.93, 4.18, 23.04], [0.93, 1.4, 23.04], [2.96, 0.0, 23.04], [2.96, 2.79, 23.04], [2.96, 1.4, 21.1], [2.96, 4.18, 21.1], [0.93, 2.79, 21.1], [0.93, 0.0, 21.1], [0.93, 4.18, 19.17], [0.93, 1.4, 19.17], [2.96, 0.0, 19.17], [2.96, 2.79, 19.17]], "relaxed_positions_A": [[0.38, 1.43, 7.11], [0.38, 4.14, 7.12], [2.41, 2.79, 7.0], [2.4, 4.19, 9.08], [2.4, 1.39, 9.07], [0.36, 0.0, 9.01], [0.33, 1.39, 11.07], [0.33, 4.18, 11.07], [2.37, 2.79, 11.06], [2.37, 4.19, 13.06], [2.37, 1.38, 13.06], [0.33, 0.0, 13.08], [0.33, 1.39, 15.07], [0.33, 4.18, 15.07], [2.37, 2.78, 15.04], [2.37, 4.15, 17.06], [2.37, 1.42, 17.06], [0.34, 0.0, 17.16], [2.41, 1.39, 28.87], [2.41, 4.18, 28.87], [0.37, 2.78, 28.87], [0.37, 0.0, 28.87], [0.37, 4.18, 26.94], [0.37, 1.39, 26.94], [2.41, 0.0, 26.94], [2.41, 2.78, 26.94], [2.41, 1.39, 25.0], [2.41, 4.18, 25.0], [0.37, 2.78, 25.0], [0.37, 0.0, 25.0], [0.36, 4.19, 23.04], [0.36, 1.38, 23.04], [2.39, 0.0, 23.05], [2.4, 2.78, 23.06], [2.38, 1.4, 21.1], [2.38, 4.17, 21.1], [0.35, 2.78, 21.06], [0.35, 0.0, 21.06], [0.34, 4.15, 19.04], [0.34, 1.42, 19.04], [2.39, 0.0, 19.21], [2.38, 2.78, 19.19]], "largest_force_eV_per_A": 0.062}, "run_times": ["structure search with the learned potential PET-MAD and D3 (42 atoms): 90 s on 16 vCPUs (AMD EPYC).", "r²SCAN+rVV10 relaxation of a slab in our DFT code, 3 runs (18 to 42 atoms): 22 to 410 s each on 16 vCPUs (AMD EPYC, Intel Xeon).", "r²SCAN+rVV10 single point of a slab in our DFT code, 3 runs (18 to 42 atoms): 16 to 140 s each on 16 vCPUs (AMD EPYC)."]}